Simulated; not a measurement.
{"formula": "BaMgPtGe2", "space_group": "I-4m2", "property": "relaxed structure and formation energy", "method": {"name": "r²SCAN", "program": "our DFT code", "known_error": "On alloys and other crystals with few anions or none in our tests, it missed measured formation enthalpies by 0.05 eV per atom and volumes by 1.5% on average. Its competing phases and elements may have used any of our builds. Put on one zero, their energies agreed within 0.13 meV per atom in nine of ten, but about one magnetic run in fifty ended in another state."}, "notes": ["A learned potential took the relaxation's first steps, and DFT finished it. No distortion of lower symmetry was looked for, except any that an order of spins or orbitals brings, so the crystal may be unstable against one.", "The values with spin–orbit coupling rest on a further run, with no atom moved. All the others leave it out. In our tests on six compounds, our DFT code and VASP differed by 0.01 eV per atom on average in the coupling's effect on the formation energy.", "The hull is built from a list of measured and predicted phases of these elements, in the same method. Most of those were relaxed by a learned potential and then loosely by DFT, which in a few left the potential's cell as it was.", "In our tests the cohesive energies of 22 transition metals missed by 0.4 eV per atom on average, and a compound carries its elements' errors in proportion.", "The states at the Fermi level are averaged over about 0.1 eV.", "The formation energy is relative to bcc Ba, hcp Mg, fcc Pt and diamond Ge.", "Our list of phases has no other structure of this formula, so none was compared."], "values": {"formation_energy_eV_per_atom": -0.658, "energy_above_hull_meV_per_atom": 87, "cohesive_energy_eV_per_atom": 4.1, "band_gap_eV": 0.0, "states_at_fermi_level_per_eV_per_atom": 0.35, "unenhanced_sommerfeld_coefficient_mJ_per_K2_per_mol_of_atoms": 0.83, "density_g_per_cm3": 7.52, "volume_Å3_per_atom": 22.17, "magnetic_order": "none", "formation_energy_with_spin_orbit_eV_per_atom": -0.647, "band_gap_with_spin_orbit_eV": 0.0, "states_at_fermi_level_with_spin_orbit_per_eV_per_atom": 0.36, "dimensions_of_bonding": 3, "is_polar": false, "nearest_neighbours_Å": {"Mg–Ge": 2.64, "Pt–Ge": 2.64, "Ba–Ge": 3.43}, "neighbours": {"Ba": "8 Ge at 3.43 Å, 4 Mg at 3.58 Å and 4 Pt at 3.58 Å", "Mg": "4 Ge at 2.64 Å, 4 Pt at 3.14 Å and 4 Ba at 3.58 Å", "Pt": "4 Ge at 2.64 Å, 4 Mg at 3.14 Å and 4 Ba at 3.58 Å", "Ge": "2 Mg at 2.64 Å, 2 Pt at 2.64 Å, 1 Ge at 2.76 Å and 4 Ba at 3.43 Å"}, "lowest_mixture_of_other_formulas": [{"formula": "BaPtGe", "space_group": "P2_13", "share_of_atoms": 0.323, "formation_energy_eV_per_atom": -1.021, "structure_is_from": "the Materials Project"}, {"formula": "Mg3Pt2Ge2", "space_group": "Pbcm", "share_of_atoms": 0.323, "formation_energy_eV_per_atom": -0.648, "structure_is_by_analogy": true}, {"formula": "BaGe2", "space_group": "Pnma", "share_of_atoms": 0.231, "formation_energy_eV_per_atom": -0.631, "structure_is_from": "the Materials Project"}, {"formula": "BaMg4Ge3", "space_group": "P4/mmm", "share_of_atoms": 0.123, "formation_energy_eV_per_atom": -0.486, "structure_is_from": "the Materials Project"}], "energy_above_that_mixture_meV_per_atom": 87}, "structure": {"cell": {"a": 4.437, "c": 11.26}, "sites": [["Ba", "2a", 0, 0, 0], ["Mg", "2c", 0, 0.5, 0.25], ["Pt", "2d", 0, 0.5, 0.75], ["Ge", "4e", 0, 0, 0.3776]], "relaxed_in": "r²SCAN", "before_relaxation": {"source": "a calculated one from the Alexandria database", "space_group": "I-4m2", "cell": {"a": 4.462, "c": 11.39}, "sites": [["Ba", "2a", 0, 0, 0], ["Mg", "2c", 0, 0.5, 0.25], ["Pt", "2d", 0, 0.5, 0.75], ["Ge", "4e", 0, 0, 0.3787]]}}, "notes_on_the_results": {"notes": ["No lower state came from starting with parallel or opposed spins."]}, "run_times": {"relaxation_and_ground_state": ["The learned potential PET-MAD, first guess at the structure, which DFT may not use (5 atoms): 10 s on 4 vCPUs (Intel Xeon).", "Our DFT code, r²SCAN single point, 7 runs: from 8 s (5 atoms, 75 k-points, spin-polarised) to 31 s (10 atoms, 144 k-points, spin-polarised, light settings) on 4 vCPUs (Intel Xeon), summing to 2.0 min.", "Our DFT code, r²SCAN single point (10 atoms, 144 k-points, spin-polarised, light settings): 13 s on 16 vCPUs (Intel Xeon).", "Our DFT code, r²SCAN relaxation (5 atoms, 400 k-points, 5 steps): 21 s on 4 vCPUs (Intel Xeon).", "Our DFT code, r²SCAN single point with band energies (5 atoms, 400 k-points, bands at 184 k-points): 46 s on 4 vCPUs (Intel Xeon).", "Our DFT code, r²SCAN single point with density of states (5 atoms, 243 k-points, 1,944-point k-mesh for the density of states): 32 s on 4 vCPUs (Intel Xeon).", "Our DFT code, r²SCAN+SOC single point with density of states (5 atoms, 243 k-points, 1,944-point k-mesh for the density of states): 12 s on 16 vCPUs (AMD EPYC).", "Together these used 22 vCPU-minutes."]}}